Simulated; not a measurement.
{"film": "amorphous In–Ga oxide (In:Ga = 2:1)", "defect": "an oxygen vacancy", "method": "Plane-wave PAW DFT in VASP 6.6.1, with the potentials In_d, Ga_d_GW, Zn, O and H, at 450 eV, in a periodic amorphous cell of about 72 metal atoms, made self-consistent at the one k-point (¼, ¼, ¼). Each run begins with a rough one in PBEsol, which in a charged cell gives a BRMIX warning, as it starts from neutral atoms. Every run is a single point at a structure that r²SCAN relaxed in our DFT code, in a cell that a learned potential had quenched. A defect's structure is a minimum from a search about one site. It needn't be the lowest there, nor its charge the stable one. The cell has one defect for about 100 O, and a uniform background cancels any charge. Its O are matched to the perfect film's by the least movement, which also names any vacant site, and a distance from the defect is from the nearest of that site and its H. r²SCAN and LAK are meta-GGAs, and HSE06 is a screened hybrid. A shift is a core electron's binding energy, as XPS sees it, less its element's mean in the perfect cell. An initial-state shift has no hole, and is that of the depth of r²SCAN's 1s level, for the metals too. A shift with the hole comes from the cost in total energy of taking an electron from one atom's O 1s, In 3d, Ga 2p or Zn 2p shell and out of the cell, while the valence electrons relax, without spin, and the atoms and the other core electrons are held. That cost less the 1s level's depth is set against its mean over eight O, or two atoms of that metal, drawn at random from the perfect cell, and the difference is added to the initial-state shift. A defect's cell is aligned with the perfect one on the levels of the half of the atoms that lie furthest from the defect. The atoms described are any hydroxyl's O, the nearest metal to any H on metal and, where electrons are trapped, the nearby metal or pair of metals whose spheres gain most s electrons in r²SCAN. Beside an H, those must also match the metals that hold the electrons in our DFT code. If that leaves no O or no metal, the most changed one is added, which is that within 4 Å whose 1s level the defect moves most, up or down. In, Ga and Zn count as bonded to O within 2.65, 2.35 and 2.5 Å, and to H within 2.45, 2.2 and 2.25, and H to O within 1.3.", "film's_making": "The film is modelled by 8 cubic, periodic and stoichiometric cells of 180 atoms, with no surface and no hydrogen of their own. A learned potential cooled each from a melt, at 10 K/ps from 1,900 to 700 K, at no pressure. r²SCAN relaxed the cells to zero pressure, though a cube keeps a shear stress of about 1 GPa, and aged them: it put a vacancy (neutral, and +2) or a proton at each O, or a hydride beside each metal atom, relaxed, undid that and relaxed again, and kept any form that was over 0.04 eV lower with no O–O or metal–metal bond. A wider search can still find lower ones. A sputtered or ALD film isn't made so, and its structure may differ.", "known_errors": "An initial-state shift can have the wrong sign beside a defect: in our first 450 or so defects, r²SCAN's hole added 0.4 to 1.0 eV at a hydroxyl, and took 0.3 to 1.0 eV from a metal with trapped electrons, 0.2 ± 0.1 from a hydride's metal and 0.1 ± 0.2 from an O beside a vacancy. Beside a charged defect that was alone, with no free carriers, the shifts would be roughly 0.2 eV higher for each positive charge and lower for each negative one, which can be 100% of them, and that isn't added. The few drawn atoms leave the zero of the shifts with a hole unsure by about 0.04 eV, or 8% of a shift of 0.5 eV. In five defects' cells, a cutoff of 600 eV or four k-points moved r²SCAN's shifts by at most 0.01 eV, or 2% of their mean size. Between gases, such shifts were within about 5% of those of PySCF with all electrons, though each metal had only two or three gases. No larger cell was tried, and no second code has repeated a film.", "lab_check": "Against hydroxyls' measured O 1s shifts in eight crystalline hydroxides and oxyhydroxides, r²SCAN's were 14% (0.16 eV) off on average, mostly too small, which passes our bar of 25%. LAK's and HSE06's were 12% off. In amorphous InGaZnO₄, ZnGa₂O₄ and ZnAl₂O₄, seven separations of O 1s from a metal's line, less the same in that metal's own oxide, were 92% (0.23 eV) off in r²SCAN, which misses that bar, though the sources themselves scatter by 0.1 to 0.3 eV. The shifts of metal–metal bonds in GaSe and InSe had the right sign and were 33% too small, but are too few for a test. No shift at a vacancy or a hydride was checked.", "series": "XPS shifts: oxygen vacancies in amorphous In–Ga oxide (In:Ga = 2:1)", "cell": {"name": "cell 3, site 124", "atoms_with_no_defect": "In48 Ga24 O108", "side_Å": 13.19, "film's_density_g/cm³": 6.44}, "charge": "0", "metals_about_the_vacant_site_in_the_perfect_film": "In2Ga", "atoms_within_4_Å_of_the_defect_or_described_below,_by_their_numbers_in_this_cell,_xyz_in_Å": "the vacant site: 0.00 0.00 0.00; In 29: -1.05 1.37 0.04; Ga 49: 0.24 -0.66 1.77; In 24: 2.26 0.73 -0.20; O 162: 0.90 2.33 -0.65; O 100: 0.64 -2.38 0.85; O 111: 2.16 -0.13 1.63; O 172: -0.93 -2.16 -1.55; O 106: -1.56 -1.51 2.01; O 164: -0.17 0.90 2.87; O 88: -2.31 0.95 -1.75; O 77: 2.76 -1.13 -1.15; In 11: -1.39 -3.06 0.38; In 3: -1.60 -0.69 -2.90; Ga 51: 2.35 -2.64 -0.14; O 136: -3.00 1.29 1.48; O 159: 0.15 0.33 -3.63; In 38: 0.77 2.12 -2.87; O 119: -1.66 3.38 0.34; O 167: 0.69 -1.54 3.48; O 147: 2.81 1.45 -2.26; In 34: -3.48 -0.78 1.59", "about_this_form": ["In r²SCAN this form's highest filled level lies over the conduction edge or within 0.3 eV of it, so in a larger cell the band may take its electrons."], "atoms": [{"line": "O 1s of atom 111", "is": "the most changed O within 4 Å", "neighbours_(and_how_many_O_each_metal_has)": "Ga at 2.00 Å (5 O), In at 2.03 Å (5 O), In at 2.22 Å (6 O)", "from_the_defect_Å": 2.71, "in_the_perfect_film": "Ga at 2.03 Å (6 O), In at 2.06 Å (6 O), In at 2.14 Å (6 O), In at 2.65 Å (6 O)", "moved_from_there_Å": 0.08, "initial-state_shift_in_r²SCAN_eV": -0.33, "of_which_the_change_from_the_perfect_film_eV": 0.42, "shift_with_the_hole_eV": {"r²SCAN": -0.48, "LAK": -0.53, "HSE06": -0.53}}, {"line": "In 3d of atom 29", "is": "a metal with a share of the trapped electrons", "neighbours": "O at 2.12, 2.23, 2.28 and 2.43 Å; nearest metal Ga at 2.96 Å", "from_the_defect_Å": 1.72, "in_the_perfect_film": "O at 2.03, 2.05, 2.15, 2.22 and 2.30 Å; nearest metal In at 3.26 Å", "moved_from_there_Å": 0.37, "s_electrons_gained_in_r²SCAN": 0.16, "initial-state_shift_in_r²SCAN_eV": 0.23, "of_which_the_change_from_the_perfect_film_eV": 0.12, "shift_with_the_hole_eV": {"r²SCAN": -0.64, "LAK": -0.63, "HSE06": -0.73}}], "other_atoms_within_4_Å": {"columns": "the atom (and its neighbours), its distance from the defect in Å, its initial-state shift in r²SCAN, and the change in that from the perfect film, in eV", "rows": ["Ga 49 (5 O, was 6 O) 1.90 -0.15 0.55", "In 24 (5 O, was 6 O) 2.39 0.19 0.37", "O 162 (In4) 2.58 0.23 0.28", "O 100 (In2Ga2) 2.61 -0.06 0.19", "O 172 (In3) 2.82 -0.67 -0.04", "O 106 (In3Ga) 2.96 0.06 0.11", "O 164 (In2Ga) 3.02 -0.50 0.19", "O 88 (In2Ga) 3.05 0.23 -0.20", "O 77 (In3Ga) 3.19 0.31 0.17", "In 11 (6 O) 3.38 -0.21 0.07", "In 3 (6 O) 3.38 -0.40 -0.17", "Ga 51 (5 O) 3.53 0.10 0.06", "O 136 (In4) 3.58 0.27 -0.19", "O 159 (In3) 3.65 -0.42 -0.06", "In 38 (5 O) 3.65 -0.02 -0.03", "O 119 (In2Ga) 3.78 -0.26 -0.31", "O 167 (In3Ga) 3.86 -0.38 0.11", "O 147 (In3Ga) 3.89 0.44 -0.04", "In 34 (5 O) 3.90 0.34 0.01"]}, "initial-state_shifts_in_r²SCAN_of_the_cell's_107_O": {"mean_change_from_the_perfect_film_of_the_13_within_4_Å_eV": 0.05, "greatest_eV": {"here": 1.15, "at_the_same_sites_in_the_perfect_film": 1.18}, "number_over_+0.8_eV": {"here": 4, "at_the_same_sites_in_the_perfect_film": 4}}, "mean_seconds_for_one_hole_on_16_vCPUs,_with_the_last_two_starting_from_r²SCAN's_orbitals": {"the start in PBEsol": 244, "r²SCAN": 410, "LAK": 450, "HSE06": 2084}, "run_times": ["r²SCAN ground state, with core levels and field gradients, in VASP, 2 runs (179 to 180 atoms): 704 to 1,109 s each on 16 vCPUs (AMD EPYC).", "single points with a core hole in r²SCAN, then LAK, then HSE06, in VASP, 2 runs (179 atoms): 2,444 to 3,937 s each on 16 vCPUs (Intel Xeon).", "LAK ground state, with core levels and field gradients, in VASP (179 atoms): 657 s on 16 vCPUs (AMD EPYC).", "HSE06 ground state, with core levels and field gradients, in VASP (179 atoms): 3,184 s on 16 vCPUs (AMD EPYC)."]}